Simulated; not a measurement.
{"formula": "LaCoAl11", "space_group": "C2/m", "property": "electric field gradients and quadrupole couplings", "method": {"name": "r²SCAN", "program": "dft", "known_error": "In our tests on 74 crystals, 83 quadrupole couplings of various elements lay typically 10% from the measured ones, and within 25% four times in five, though small ones can be far off."}, "notes": ["The gradients are for atoms at rest. Vzz is the tensor's principal value of largest size. A coupling is the size of eQVzz/h, for the isotope's tabulated quadrupole moment Q (Stone, IAEA, INDC(NDS)-0833, 2021). A site's number counts its element's sites in the structure's order.", "The remaining notes are on the crystal's structure and ground state.", "r²SCAN puts the magnetic metals Cr, Fe and Co too low in energy beside many of their compounds, so one that has been made can seem unstable, most of all where that element is among its competing phases."], "caution": "Some of these results are doubtful; see the notes after them.", "values": {"sites": {"La": {"Vzz_1e21_V_per_m2": -2.27, "asymmetry": 0.01, "isotope": "139La", "quadrupole_coupling_size_MHz": 11.3, "highest_NQR_line_MHz": 2.42}, "Co": {"Vzz_1e21_V_per_m2": 1.12, "asymmetry": 0.78, "isotope": "59Co", "quadrupole_coupling_size_MHz": 11.4, "highest_NQR_line_MHz": 2.29}, "Al1": {"Vzz_1e21_V_per_m2": -1.71, "asymmetry": 0.56, "Vzz_axis": "towards a neighbouring Co", "isotope": "27Al", "quadrupole_coupling_size_MHz": 6.07, "highest_NQR_line_MHz": 1.73}, "Al2": {"Vzz_1e21_V_per_m2": 1.35, "asymmetry": 0.48, "Vzz_axis": "at 88° to its shortest bond (to Al)", "isotope": "27Al", "quadrupole_coupling_size_MHz": 4.77, "highest_NQR_line_MHz": 1.37}, "Al3": {"Vzz_1e21_V_per_m2": 1.79, "asymmetry": 0.55, "Vzz_axis": "at 84° to its shortest bond (to Co)", "isotope": "27Al", "quadrupole_coupling_size_MHz": 6.36, "highest_NQR_line_MHz": 1.81}, "Al4": {"Vzz_1e21_V_per_m2": -1.34, "asymmetry": 0.85, "Vzz_axis": "at 33° to its shortest bond (to Co)", "isotope": "27Al", "quadrupole_coupling_size_MHz": 4.76, "highest_NQR_line_MHz": 1.29}}}, "structure": {"cell": {"a": 5.133, "b": 12.57, "c": 7.192, "beta": 109.81}, "sites": [["La", "2a", 0, 0, 0], ["Co", "2d", 0, 0.5, 0.5], ["Al", "2c", 0, 0, 0.5], ["Al", "4e", 0.25, 0.25, 0], ["Al", "8j", 0.1094, 0.3907, 0.238], ["Al", "8j", 0.1893, 0.1734, 0.3619]], "relaxed_in": "r²SCAN", "starting_structure": "a calculated one from the Alexandria database"}, "ground_state": {"method": "r²SCAN", "program": "dft", "energy_above_hull_meV_per_atom": 48, "magnetic_order": "none"}, "notes_on_the_results": {"notes": ["By Löwdin's projections, Al1's p orbital along the axis of Vzz holds 0.82 electrons, and the two across it 0.72 each on average; Al2's p orbital along the axis of Vzz holds 0.67 electrons, and the two across it 0.73 each on average; Al3's p orbital along the axis of Vzz holds 0.68 electrons, and the two across it 0.75 each on average. These counts move charge from anions to cations, so they compare only between sites with like neighbours, and to about 0.03 electron. In our tests an imbalance of under 0.2 electron followed the gradient poorly.", "At La and Co, a coarser mesh of k-points may change the gradient by up to a quarter, or by 0.04 × 10²¹ V/m² where it is small.", "Where the asymmetry is near 1, Vzz's sign and axis say little."]}, "run_times": {"this_property": ["r²SCAN single point with electric field gradients, 2 runs (13 atoms): 12 s (450 k-points) and 18 s (900 k-points) on 16 vCPUs (AMD EPYC).", "r²SCAN single point (13 atoms, 450 k-points): 14 s on 16 vCPUs (AMD EPYC).", "Together these used 12 vCPU-minutes."]}}